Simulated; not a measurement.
{"formula": "Au3In2Sn2", "space_group": "C2/m", "property": "relaxed structure and formation energy", "method": {"name": "r²SCAN", "program": "dft", "known_error": "On alloys and other crystals with few anions or none in our tests, it missed measured formation enthalpies by 0.05 eV per atom and volumes by 1.5% on average. Its competing phases and elements may have used any of our builds. Put on one zero, their energies agreed within 0.13 meV per atom in nine of ten, but about one magnetic run in fifty ended in another state."}, "notes": ["DFT took every step of the relaxation. No distortion of lower symmetry was looked for, except any that an order of spins or orbitals brings, so the crystal may be unstable against one.", "The values with spin–orbit coupling rest on a further run, with no atom moved. All the others leave it out.", "The hull is built from a list of measured and predicted phases of these elements, in the same method. Most of those were relaxed by a learned potential and then loosely by DFT, which in a few left the potential's cell as it was.", "In our tests the cohesive energies of 22 transition metals missed by 0.4 eV per atom on average, and a compound carries its elements' errors in proportion.", "The states at the Fermi level are averaged over about 0.1 eV.", "A label such as Au1 counts that element's sites, in the structure's order.", "The formation energy is relative to fcc Au, tetragonal In and grey Sn.", "Our list of phases has no other structure of this formula, so none was compared.", "r²SCAN puts grey tin, the reference for Sn, about 0.1 eV per atom too far below white tin, the metal (against the real difference in Mehl et al., arXiv:2010.07168). So a metal's formation energy can be about 0.1 eV too high for each Sn atom, as our fit to measured intermetallics also finds, with a wide scatter. That changes its energy above the hull only where elemental Sn is a competing phase."], "caution": "Some of these results are doubtful; see the notes after them.", "structure": {"cell": {"a": 13.593, "b": 3.779, "c": 6.462, "beta": 90.9}, "sites": [["Au", "2a", 0, 0, 0], ["Au", "4i", 0.2541, 0, 0.3186], ["In", "4i", 0.3507, 0, 0.9222], ["Sn", "4i", 0.0944, 0, 0.6217]], "relaxed_in": "r²SCAN", "before_relaxation": {"source": "a calculated one from the Alexandria database", "space_group": "C2/m", "cell": {"a": 13.921, "b": 3.767, "c": 6.518, "beta": 91.35}, "sites": [["Au", "2a", 0, 0, 0], ["Au", "4i", 0.2548, 0, 0.3201], ["In", "4i", 0.3505, 0, 0.9238], ["Sn", "4i", 0.0937, 0, 0.6207]]}}, "values": {"formation_energy_eV_per_atom": -0.132, "energy_above_hull_meV_per_atom": 79, "cohesive_energy_eV_per_atom": 3.22, "band_gap_eV": 0.0, "states_at_fermi_level_per_eV_per_atom": 0.39, "unenhanced_sommerfeld_coefficient_mJ_per_K2_per_mol_of_atoms": 0.92, "density_g_per_cm3": 10.59, "volume_Å3_per_atom": 23.7, "magnetic_order": "none", "formation_energy_with_spin_orbit_eV_per_atom": -0.137, "band_gap_with_spin_orbit_eV": 0.0, "states_at_fermi_level_with_spin_orbit_per_eV_per_atom": 0.38, "dimensions_of_bonding": 3, "is_polar": false, "nearest_neighbours_Å": {"Au–Sn": 2.78, "Au–In": 2.81}, "neighbours": {"Au1": "2 Sn at 2.78 Å and 4 In at 2.81 Å", "Au2": "3 Sn (2 at 2.82 and 1 at 2.95 Å), 3 In (2 at 2.82 and 1 at 2.90 Å) and 2 Au at 3.01 Å", "In": "5 Au (2 at 2.81, 2 at 2.82 and 1 at 2.90 Å) and 2 In at 3.49 Å", "Sn": "4 Au (1 at 2.78, 2 at 2.82 and 1 at 2.95 Å) and 1 Sn at 2.99 Å"}, "shortest_distances_of_other_pairs_Å": {"In–Sn": 3.57}, "lowest_mixture_of_other_formulas": [{"formula": "Au2InSn", "space_group": "P2_1/m", "share_of_atoms": 0.457, "formation_energy_eV_per_atom": -0.214, "structure_is_from": "Alexandria"}, {"formula": "Au2Sn3", "space_group": "Pnma", "share_of_atoms": 0.286, "formation_energy_eV_per_atom": -0.115, "structure_is_from": "our own calculations"}, {"formula": "AuIn2", "space_group": "Fm-3m", "share_of_atoms": 0.257, "formation_energy_eV_per_atom": -0.312, "structure_is_from": "the Materials Project"}], "energy_above_that_mixture_meV_per_atom": 79}, "notes_on_the_results": {"notes": ["Started from a learned potential's guess instead, DFT relaxes the crystal into another form, which isn't clearly lower.", "No lower state came from starting with parallel or opposed spins."]}, "run_times": {"relaxation_and_ground_state": ["The learned potential PET-MAD, first guess at the structure, which DFT may not use (7 atoms): 17 s on 4 vCPUs (AMD EPYC).", "r²SCAN single point, 12 runs (7 atoms): from 15 s (60 k-points, spin-polarised) to 45 s (192 k-points, spin-polarised, light settings) on 4 vCPUs (Intel Xeon), summing to 5.6 min.", "r²SCAN single point, 10 runs: from 10 s to 30 s (both of those: 14 atoms, 96 k-points, spin-polarised, light settings) on 16 vCPUs, summing to 3.5 min.", "r²SCAN relaxation, 4 runs (7 atoms): from 10 s (216 k-points, 6 steps) to 43 s (540 k-points, 12 steps) on 16 vCPUs (Intel Xeon), summing to 1.8 min.", "r²SCAN relaxation (7 atoms, 80 k-points, 6 steps): 18 s on 4 vCPUs (Intel Xeon).", "r²SCAN single point with band energies (7 atoms, 270 k-points, bands at 366 k-points): 20 s on 16 vCPUs (Intel Xeon).", "r²SCAN single point with density of states (7 atoms, 128 k-points, 1,024-point k-mesh for the density of states): 15 s on 16 vCPUs (Intel Xeon).", "r²SCAN+SOC single point with density of states (7 atoms, 128 k-points, 1,024-point k-mesh for the density of states): 48 s on 16 vCPUs (Intel Xeon).", "Together these used 2.2 vCPU-hours."]}}